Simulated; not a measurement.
{"formula": "Gd5Y3O12", "space_group": "I2_12_12_1", "property": "lattice thermal conductivity", "of": {"temperature_K": 600}, "method": {"name": "the phonons' Boltzmann equation with three-phonon, four-phonon and isotope scattering but none by spins, and wave-like tunnelling between branches, on forces from r²SCAN", "program": "The DFT code, phono3py 4.13 and FourPhonon 1.3, with our own scripts for the force constants", "known_error": "In our test of r²SCAN near 300 K on 44 crystals that are bonded in three dimensions, it lay typically 13% above single crystals' measured values and 50% above polycrystals', and one in ten was off by a factor of 2. None of those was a metal or a magnet, or held hydrogen."}, "notes": ["Gd and Y are ordered here on sites with like surroundings, over which a real sample may mix them at random. The conductivity is the ordered model's. Scattering by disorder is left out, so the disordered alloy's may be several times lower, above all where it mixes unlike masses.", "The conductivity is a mean over directions, for the perfect lattice as it is at 0 K, whether or not that survives to this temperature.", "The force constants were fitted to the forces in 70 randomly displaced supercells, with Born charges found by perturbation theory with PBEsol, on the crystal as relaxed in that.", "The forces are those of the ferrimagnetic state that was calculated, at 0 K. Heat that the spins carry is left out, and so is their scattering of phonons. That scattering would lower the lattice's part, above all where the spins are disordered. In our test at 300 K, MnF₂, MnO and MnTe, and NiO and Fe₂O₃ with a U, came out at 0.7 to 1.4 times their measured conductivities, but Cr₂O₃ at 3.4 times.", "The strongest bonds set the cubic forces' share, which says little of a loosely held atom.", "The carriers' medians are weighted by the heat that each mode carries, and that of the free path needn't be the product of the other two. These medians follow whichever modes still carry the heat, so more scattering can raise them.", "Branches are counted from the lowest at each wavevector.", "The phonons' mesh has 250 wavevectors, and a listed mode's share of the heat is that of all its equivalent wavevectors together. The modes nearest Γ also stand for the longer waves that the mesh misses, so their shares, and those of the lowest frequencies, depend on the mesh.", "Tunnelling between branches is in the conductivity, and is left out of the shares of the heat and of the medians.", "An element's sites are numbered in the order in which the structure lists them.", "The heat capacity and the diffusivity too are the vibrations' alone.", "Wavevectors q are in the reciprocal axes of the conventional cell.", "The remaining notes are on the crystal's structure and ground state.", "The gap in r²SCAN is typically 20 to 30% too narrow, by our tests.", "r²SCAN can choose the wrong magnetic order, or give one to a crystal that really has none."], "caution": "The crystal's structure or ground state is in some doubt; see the notes after the results.", "values": {"conductivity_W_per_m_K": 4.8, "conductivity_by_axis_W_per_m_K": {"a": 4.9, "b": 4.9, "c": 4.7}, "isotopically_pure_conductivity_W_per_m_K": 4.8, "conductivity_in_100_nm_grains_W_per_m_K": 3.1, "conductivity_by_axis_within_one_100_nm_grain_W_per_m_K": {"a": 3.1, "b": 3.2, "c": 3.0}, "frequency_below_which_heat_is_carried_in_100_nm_grains_cm-1": {"50%": 60, "90%": 120}, "percent_of_heat_by_the_lowest_three_branches_in_100_nm_grains": 68, "lattice_thermal_diffusivity_mm2_per_s": 1.9, "isochoric_heat_capacity_MJ_per_m3_K": 2.55, "heat_carriers": {"median_free_path_nm": 62, "median_speed_km_per_s": 2.9, "median_lifetime_ps": 19, "percent_of_heat_capacity_that_carries_half_the_heat": 0.39}, "frequency_below_which_heat_is_carried_cm-1": {"50%": 47, "90%": 97}, "percent_of_heat_by_frequency_cm-1": {"0 to 40": 40, "40 to 60": 26, "60 to 80": 17, "80 to 100": 8, "100 to 120": 4, "120 to 140": 2, "over 140": 4}, "percent_of_heat_by_branch": {"1": 28, "2": 24, "3": 28, "4": 2, "5": 3, "6": 1, "7 to 120": 13}, "modes_that_carry_the_most_heat": [{"branch": 3, "at": "q = (1/5, 0, 0)", "equivalent_wavevectors": 2, "frequency_cm-1": 35, "speed_km_per_s": 5.5, "lifetime_ps": 46, "percent_of_heat": 3.4}, {"branch": 3, "at": "q = (0, 0, 1/5)", "equivalent_wavevectors": 2, "frequency_cm-1": 35, "speed_km_per_s": 5.6, "lifetime_ps": 45, "percent_of_heat": 3.4}, {"branch": 3, "at": "q = (0, 1/5, 0)", "equivalent_wavevectors": 2, "frequency_cm-1": 35, "speed_km_per_s": 5.5, "lifetime_ps": 45, "percent_of_heat": 3.3}, {"branch": 3, "at": "q = (1/5, 1/5, 1/5)", "equivalent_wavevectors": 8, "frequency_cm-1": 62, "speed_km_per_s": 5.5, "lifetime_ps": 12, "percent_of_heat": 2.6}, {"branch": 3, "at": "q = (1/5, 0, 1/5)", "equivalent_wavevectors": 4, "frequency_cm-1": 50, "speed_km_per_s": 5.5, "lifetime_ps": 19, "percent_of_heat": 2.4}, {"branch": 3, "at": "q = (1/5, 1/5, 0)", "equivalent_wavevectors": 4, "frequency_cm-1": 50, "speed_km_per_s": 5.5, "lifetime_ps": 19, "percent_of_heat": 2.4}, {"branch": 3, "at": "q = (0, 1/5, 1/5)", "equivalent_wavevectors": 4, "frequency_cm-1": 50, "speed_km_per_s": 5.5, "lifetime_ps": 19, "percent_of_heat": 2.4}, {"branch": 1, "at": "q = (1/5, 0, 1/5)", "equivalent_wavevectors": 4, "frequency_cm-1": 24, "speed_km_per_s": 2.7, "lifetime_ps": 72, "percent_of_heat": 2.2}], "heat_capacity_weighted_anharmonic_linewidth_percent_of_frequency": 3.3, "cubic_forces_at_classical_thermal_displacements_percent_of_harmonic": 20, "four_phonon_percent_of_heat_carrying_phonons_scattering": 4, "tunnelling_percent_of_conductivity": 16}, "structure": {"cell": {"a": 10.723, "b": 10.728, "c": 10.736}, "sites": [["Gd", "4a", 0.0322, 0, 0.25], ["Gd", "4b", 0.25, 0.4686, 0], ["Gd", "4b", 0.25, 0.9676, 0], ["Gd", "4c", 0, 0.25, 0.0316], ["Gd", "4c", 0, 0.25, 0.5331], ["Y", "4a", 0.5329, 0, 0.25], ["Y", "8d", 0.2488, 0.2498, 0.7507], ["O", "8d", 0.1088, 0.3497, 0.8779], ["O", "8d", 0.1113, 0.1528, 0.3788], ["O", "8d", 0.1195, 0.1092, 0.6536], ["O", "8d", 0.1216, 0.3893, 0.1522], ["O", "8d", 0.1518, 0.3792, 0.6122], ["O", "8d", 0.1525, 0.1214, 0.1103]], "relaxed_in": "r²SCAN", "starting_structure": "a calculated one from the Materials Project"}, "ground_state": {"method": "r²SCAN", "program": "dft", "energy_above_hull_meV_per_atom": 0, "magnetic_order": "ferrimagnetic", "kind_of_order_is_decided_in_this_method": false}, "notes_on_the_results": {"notes": ["The conductivity would be 4% higher without four-phonon scattering, and unchanged in the relaxation-time approximation.", "Our own correction for the longest sound waves, which phono3py's mesh samples poorly, gives 14% of the conductivity.", "The grains' walls are taken to scatter every phonon. The conductivity in grains includes 0.75 W/(m K) of tunnelling, which was calculated again with the walls' scattering added to the modes' widths. The values by axis within one grain include tunnelling.", "Tunnelling isn't calculated again for the mean values without four-phonon scattering and with one isotope of each element, but is held at 0.75 W/(m K).", "By the fitted force constants, the lowest optical mode at Γ is 95 cm⁻¹, with 93% of its kinetic energy on Gd (39% on Gd3 and 20% on Gd5); and the lowest mode of the waves that double the cell, at q = (1/2, 0, 1/2), is 56 cm⁻¹, with 75% of its kinetic energy on Gd (25% on Gd1 and 15% on Gd4), 13% on Y (13% on Y2) and 12% on O. A mode can be low because its atoms are heavy, so these shares needn't show which atom is held most loosely.", "A separate calculation of its harmonic spectrum, by frozen waves, found no imaginary mode at its own wavevectors.", "The remaining notes are on the crystal's structure and ground state.", "The magnetic order is undecided, since the lowest states are too close to rank with confidence."]}, "run_times": {"this_property": ["Drawing of randomly displaced supercells: 6 s on 4 vCPUs (AMD EPYC).", "r²SCAN single point, 74 runs (spin-polarised): from 50 s (120 atoms, 2 k-points) to 4.2 min (200 atoms, 4 k-points) on 16 vCPUs (AMD EPYC), summing to 2.5 h.", "PBEsol single point, 2 runs (40 atoms, spin-polarised): 32 s (3×3×3 k-mesh) and 53 s (72 k-points) on 16 vCPUs (AMD EPYC).", "PBEsol relaxation (40 atoms, 3×3×3 k-mesh, spin-polarised, 6 steps): 48 s on 16 vCPUs (AMD EPYC).", "PBEsol single point with band energies, 3 runs (40 atoms, 72 k-points, spin-polarised): from 69 s (bands at 15 k-points) to 99 s (bands at 39 k-points) on 16 vCPUs (AMD EPYC), summing to 4.3 min.", "PBEsol DFPT permittivity and Born charges with their ground state (40 atoms, 3×3×3 k-mesh, spin-polarised): 17 min on 16 vCPUs (AMD EPYC).", "phono3py and FourPhonon, phonon Boltzmann transport with three-phonon scattering and randomly sampled four-phonon processes, after a fit of force constants to given forces (40 atoms, 250 three-phonon q-points): 19 min on 16 vCPUs (AMD EPYC).", "Together these used 52 vCPU-hours."]}}